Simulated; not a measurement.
{"formula": "As", "space_group": "R-3m", "property": "electron–phonon coupling and superconductivity", "method": {"name": "An attempt at harmonic phonons and their coupling to the electrons by linear response in r²SCAN, without spin–orbit coupling", "program": "dft", "known_error": "In our tests on 39 superconductors it gave 0.3 to 5.5 times the measured transition temperature, and typically 1.3 times, on 20 its λ was typically 1.5 times the value inferred from experiment, and a few metals that hardly superconduct, or don't, got transitions of up to 12 K."}, "notes": ["The run wasn't on the structure given, but on the one to which it relaxes again in r²SCAN without dispersion forces."], "values": {"electron_phonon_coupling_lambda": null, "superconducting_temperature_K": null}, "structure": {"cell": {"a": 3.76, "c": 10.75}, "sites": [["As", "6c", 0, 0, 0.2259]], "relaxed_in": "r²SCAN+rVV10", "starting_structure": "a measured one from the Crystallography Open Database"}, "ground_state": {"method": "r²SCAN+rVV10", "program": "dft", "energy_above_hull_meV_per_atom": 0, "magnetic_order": "none"}, "notes_on_the_results": {"notes": ["No value is given. On its mesh of k-points, and without spin–orbit coupling, r²SCAN gives it a gap of about 0.6 eV, so the linear response wasn't started. The crystal may be a semiconductor, or a semimetal whose small pockets that mesh misses."]}, "run_times": {"this_property": ["r²SCAN single point (2 atoms, 6×6×6 k-mesh): 4 s on 4 vCPUs (AMD EPYC).", "r²SCAN relaxation, 3 runs (2 atoms): from 7 s (320 k-points, 4 steps) to 32 s (13×13×13 k-mesh, 17 steps) on 4 vCPUs (AMD EPYC), summing to 48 s.", "Together these used 3.5 vCPU-minutes."]}}